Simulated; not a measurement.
{"formula": "MgInRhO4", "space_group": "P4_122", "property": "Bader charges", "method": {"name": "r²SCAN, with Bader's analysis of the density", "program": "our DFT code", "known_error": "In our tests on over 100 crystals, our DFT code's and VASP's mean charges of an element differed by 0.01 e in the median, and by about 0.3 e at most, in perchlorates, where our DFT code's match a calculation with all the electrons."}, "notes": ["Sites are numbered by element in the order of the structure's list, and are given only where an element's atoms differ by 0.05 e or more.", "A Bader charge is not an oxidation state: in a salt it's usually smaller, and in an alloy it also counts how the atoms share the space.", "Our own script averages the atoms' charges, and gives any maximum of the density on a bond between two like atoms of a non-metal or metalloid to those atoms.", "The remaining notes are on the crystal's structure and ground state.", "The gap of an oxide of Zn, Cd, In or tetravalent Sn in r²SCAN is often half the real one."], "structure": {"cell": {"a": 6.128, "c": 8.687}, "sites": [["Mg", "4a", 0, 0.2445, 0], ["In", "4c", 0.2524, 0.2524, 0.375], ["Rh", "4b", 0.5, 0.2461, 0], ["O", "8d", 0.0214, 0.253, 0.7613], ["O", "8d", 0.2516, 0.4725, 0.9852]], "relaxed_in": "r²SCAN", "starting_structure": "a calculated one from the Open Quantum Materials Database"}, "values": {"mean_charges_e": {"Mg": 1.76, "In": 1.84, "Rh": 1.36, "O": -1.24}, "charges_of_unlike_sites_e": {"O1": -1.31, "O2": -1.17}, "mean_basin_volumes_Å3": {"Mg": 4.5, "In": 14.6, "Rh": 11.9, "O": 12.6}}, "ground_state": {"method": "r²SCAN", "program": "our DFT code", "energy_above_hull_meV_per_atom": 9, "magnetic_order": "none"}, "run_times": {"this_property": ["Our DFT code, r²SCAN single point with Bader charges (28 atoms, 108 k-points): 55 s on 4 vCPUs (AMD EPYC)."]}}